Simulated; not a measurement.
{"formula": "TaRuIrGa", "space_group": "I-4m2", "property": "Bader charges", "method": {"name": "r²SCAN, with Bader's analysis of the density", "program": "our DFT code", "known_error": "In our tests on over 100 crystals, our DFT code's and VASP's mean charges of an element differed by 0.01 e in the median, and by about 0.3 e at most, in perchlorates, where our DFT code's match a calculation with all the electrons."}, "notes": ["A Bader charge is not an oxidation state: in a salt it's usually smaller, and in an alloy it also counts how the atoms share the space.", "Our own script averages the atoms' charges, and gives any maximum of the density on a bond between two like atoms of a non-metal or metalloid to those atoms.", "Electrons between the atoms, as in an electride, count as an atom's unless the density has a maximum there.", "The values leave out spin–orbit coupling."], "structure": {"cell": {"a": 4.147, "c": 6.904}, "sites": [["Ta", "2a", 0, 0, 0], ["Ru", "2c", 0, 0.5, 0.25], ["Ir", "2d", 0, 0.5, 0.75], ["Ga", "2b", 0, 0, 0.5]], "relaxed_in": "r²SCAN", "starting_structure": "a calculated one from the Alexandria database"}, "values": {"mean_charges_e": {"Ta": 1.56, "Ru": -0.69, "Ir": -1.33, "Ga": 0.46}, "mean_basin_volumes_Å3": {"Ta": 12.2, "Ru": 16.5, "Ir": 19.2, "Ga": 11.5}}, "ground_state": {"method": "r²SCAN", "program": "our DFT code", "energy_above_hull_meV_per_atom": 48, "magnetic_order": "none"}, "run_times": {"this_property": ["Our DFT code, r²SCAN single point with Bader charges (4 atoms, 3,888 k-points): 32 s on 4 vCPUs (AMD EPYC)."]}}